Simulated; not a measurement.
{"formula": "KLuW2O8", "space_group": "C2/c", "property": "the optical frequencies, with the atoms that move in each", "method": {"name": "lattice dynamics at Γ, starting from the crystal as relaxed in revPBE+D3", "program": "our DFT code", "run_in": "revPBE+D3", "as_run": ["Our DFT code calculated the vibrations at Γ by perturbation theory in revPBE+D3, for the relaxed crystal."], "in_general": "The harmonic frequencies at the zone centre of the primitive cell are calculated in the ground state's own method and magnetic order, for a metal or an insulator. They leave out the longitudinal shift, anharmonicity and the rest of the zone, so they can't show that a crystal is stable. Against 15 or more crystals' measurements, r²SCAN's and HSE06's highest frequency was typically 2 or 3% off, more if soft. Our DFT code gives the force constants, or VASP the forces on displaced atoms, from which our own scripts take them. The scripts impose the crystal's symmetry and the acoustic sum rule, and find the modes."}, "notes": ["Our DFT code calculated the vibrations at Γ by perturbation theory in revPBE+D3, for the relaxed crystal."], "values": {"lowest_optical_vibration_at_Γ_in_cm⁻¹": 59, "highest_vibration_at_Γ_without_the_longitudinal_shift_in_cm⁻¹": 913}, "structure": {"cell": {"a": 10.712, "b": 10.276, "c": 7.552, "beta": 130.91}, "sites": [["K", "4e", 0, 0.1998, 0.25], ["Lu", "4e", 0, 0.7734, 0.25], ["W", "8f", 0.1973, 0.4991, 0.2356], ["O", "8f", 0.0216, 0.39, 0.9662], ["O", "8f", 0.1264, 0.085, 0.69], ["O", "8f", 0.1917, 0.4225, 0.4441], ["O", "8f", 0.2195, 0.1574, 0.1205]], "relaxed_in": "revPBE+D3", "starting_structure": "a measured one from the Crystallography Open Database"}, "notes_on_the_results": {"notes": ["Optical vibrations at Γ in cm⁻¹, each with the element that has the largest share of its kinetic energy: 59 (56% Lu), 84 (80% W), 94 (54% Lu), 98 (50% W), 98 (46% W), 104 (60% Lu), 106 (52% W), 107 (59% Lu), 113 (84% K), 116 (57% W), 126 (54% K), 126 (83% K), 140 (70% K), 140 (71% W), 152 (54% K), 155 (90% O), 155 (70% K), 163 (66% W), 163 (84% O), 173 (72% O), 180 (45% W), 187 (41% W), 202 (93% O), 213 (44% W), 216 (51% O), 227 (87% O), 228 (95% O), 251 (63% O), 257 (86% O), 272 (80% O), 275 (91% O), 279 (99% O), 288 (95% O), 288 (98% O), 295 (97% O), 308 (90% O), 315 (95% O), 336 (94% O), 338 (95% O), 341 (86% O), 355 (88% O), 357 (94% O), 365 (95% O), 384 (93% O), 394 (89% O), 406 (96% O), 414 (96% O), 420 (99% O), 426 (98% O), 437 (99% O), 449 (88% O), 507 (100% O), 511 (100% O), 580 (91% O), 597 (92% O), 650 (98% O), 656 (98% O), 715 (95% O), 736 (94% O), 741 (94% O), 755 (93% O), 757 (92% O), 758 (92% O), 788 (91% O), 816 (93% O), 856 (99% O), 887 (97% O), 898 (98% O), 913 (97% O). In a polar crystal these are the transverse frequencies.", "Each element's frequency in cm⁻¹, if one of its atoms moved in every primitive cell, all in step, with the other atoms held, as a root mean square over sites and directions: K 133, Lu 132, W 262 and O 507. The root mean square of all the frequencies at Γ, with the three acoustic ones as zero, is 431 cm⁻¹."]}, "run_times": {"this_calculation": ["Our DFT code, revPBE+D3 DFPT Γ-point phonons with their ground state (24 atoms, 3×3×3 k-mesh): 32 s on 16 vCPUs (AMD EPYC)."]}}